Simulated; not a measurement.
{"formula": "Li3PmBi2S6", "space_group": "C2/m", "property": "relaxed structure and formation energy", "method": {"name": "r²SCAN", "program": "Our DFT code, and our DFT code for spin–orbit coupling", "known_error": "On compounds of trivalent lanthanides with 4f in the core in our tests, it missed measured volumes by 1.5% and five formation enthalpies by 0.1 eV per atom on average. Its competing phases and elements may have used any of our builds. Put on one zero, their energies agreed within 0.13 meV per atom in nine of ten, but about one magnetic run in fifty ended in another state."}, "notes": ["A learned potential took the relaxation's first steps, and DFT finished it. No distortion of lower symmetry was looked for, except any that an order of spins or orbitals brings, so the crystal may be unstable against one.", "The values with spin–orbit coupling rest on a further run, with no atom moved. All the others leave it out. In our tests on four compounds of Pb, formation energies lay 0.12 eV per atom below measured enthalpies on average without the coupling, and 0.03 below with it.", "The hull is built from a list of measured and predicted phases of these elements, in the same method. Most of those were relaxed by a learned potential and then loosely by DFT, which in a few left the potential's cell as it was.", "The density takes Pm's mass number as 145.", "A label such as Li1 counts that element's sites, in the structure's order.", "The formation energy is relative to bcc Li, double hcp Pm, rhombohedral Bi and orthorhombic S₈.", "Our list of phases has no other structure of this formula, so none was compared.", "Pm is calculated as trivalent, with its 4f electrons held in the core, so their moment and levels are left out. Its PAW file is pslibrary's, regenerated with an added f projector that was set by agreement with VASP.", "Promethium has no stable isotope, so this crystal is radioactive.", "Without spin–orbit coupling, the gap in r²SCAN of a compound of Pb, Bi or Po can be far wider than the real one, as it is in PbTe and Bi₂Te₃.", "With spin–orbit coupling a gap in r²SCAN is usually too narrow, so it needn't be nearer the real one than the gap without."], "values": {"formation_energy_eV_per_atom": -1.255, "energy_above_hull_meV_per_atom": 0, "band_gap_eV": 2.41, "gap_is_direct": false, "least_direct_gap_eV": 2.6, "density_g_per_cm3": 4.95, "volume_Å3_per_atom": 21.67, "magnetic_order_without_4f_moments": "none", "formation_energy_with_spin_orbit_eV_per_atom": -1.194, "band_gap_with_spin_orbit_eV": 1.74, "least_direct_gap_with_spin_orbit_eV": 2.05, "dimensions_of_bonding": 3, "is_polar": false, "nearest_neighbours_Å": {"Li–S": 2.64, "Bi–S": 2.8, "Pm–S": 2.82}, "neighbours": {"Li1": "6 S (2 at 2.74 and 4 at 2.76 Å) [LiS₆ octahedron]", "Li2": "6 S (2 at 2.64, 2 at 2.75 and 2 at 2.90 Å) [LiS₆ octahedron, angles 83 to 95°]", "Pm": "6 S at 2.82 Å [PmS₆ octahedron]", "Bi": "6 S (2 at 2.80, 2 at 2.82 and 2 at 2.84 Å) [BiS₆ octahedron]", "S1": "3 Li (1 at 2.74 and 2 at 2.90 Å), 2 Bi at 2.80 Å and 1 Pm at 2.82 Å", "S2": "3 Li (1 at 2.64, 1 at 2.75 and 1 at 2.76 Å), 2 Bi at 2.82 and 2.84 Å and 1 Pm at 2.82 Å"}, "shortest_distances_of_other_pairs_Å": {"Li–Bi": 3.82, "Li–Li": 3.83, "Li–Pm": 3.9, "Bi–Bi": 3.96, "Pm–Bi": 3.98}, "lowest_mixture_of_other_formulas": [{"formula": "LiBiS2", "space_group": "R-3m", "share_of_atoms": 0.667, "formation_energy_eV_per_atom": -0.849, "structure_is_from": "the Materials Project"}, {"formula": "Pm2S3", "space_group": "Pnma", "share_of_atoms": 0.208, "formation_energy_eV_per_atom": -2.397, "structure_is_by_analogy": true}, {"formula": "Li2S", "space_group": "Fm-3m", "share_of_atoms": 0.125, "formation_energy_eV_per_atom": -1.511, "structure_is_from": "the Materials Project"}], "energy_above_that_mixture_meV_per_atom": -1}, "structure": {"cell": {"a": 6.906, "b": 11.996, "c": 6.677, "beta": 109.88}, "sites": [["Li", "2a", 0, 0, 0], ["Li", "4g", 0, 0.3192, 0], ["Pm", "2d", 0, 0.5, 0.5], ["Bi", "4h", 0, 0.1653, 0.5], ["S", "4i", 0.2499, 0, 0.7581], ["S", "8j", 0.2478, 0.1666, 0.241]], "relaxed_in": "r²SCAN", "before_relaxation": {"source": "a calculated one from the Alexandria database", "space_group": "C2/m", "cell": {"a": 6.922, "b": 12.025, "c": 6.69, "beta": 109.93}, "sites": [["Li", "2a", 0, 0, 0], ["Li", "4g", 0, 0.3198, 0], ["Pm", "2d", 0, 0.5, 0.5], ["Bi", "4h", 0, 0.1654, 0.5], ["S", "4i", 0.2512, 0, 0.7594], ["S", "8j", 0.2479, 0.1662, 0.24]]}}, "notes_on_the_results": {"notes": ["Through its 6 S, each Li shares edges with 6 Li, 2 Pm and 4 Bi, and corners with 2 Pm and 4 Bi. Through its 6 S, Pm shares edges with 6 Li and 6 Bi, and corners with 6 Li. Through its 6 S, Bi shares edges with 6 Li, 3 Pm and 3 Bi, and corners with 6 Li.", "Formation energies here have false steps from one lanthanide to the next. The energy above the hull mostly cancels these steps. These calculations overstate the lanthanides' contraction. In our r²SCAN tests against measured cells, insulators' volumes were typically 2% too large with Pr or Nd and 1 to 2% too small with Dy to Tm, against 0.5% too large with Y, La or Lu.", "No moments survive from a start with parallel spins.", "The band gap is indirect, from the zone-boundary point k = (0, 1, 0) to a point near k = (0, 0, 0.17). The least direct gap lies at the zone-boundary point k = (0, 1, 0). Here k is in the reciprocal axes of the conventional cell.", "The earlier builds can't add it with PAW files that hold 4f electrons in the core. The two runs' gaps are 1.74 eV with the coupling and 2.41 eV without it, and the gap that is given adds that change to the ground state's own."]}, "run_times": {"relaxation_and_ground_state": ["The learned potential PET-OMat, first guess at the structure, which DFT may not use (12 atoms): 11 s on 4 vCPUs (AMD EPYC).", "Our DFT code, r²SCAN single point, 2 runs (12 atoms): 12 s (36 k-points, spin-polarised) and 17 s (180 k-points) on 4 vCPUs (Intel Xeon).", "Our DFT code, r²SCAN relaxation (12 atoms, 36 k-points, 6 steps): 16 s on 4 vCPUs (Intel Xeon).", "Our DFT code, r²SCAN single point with band energies (12 atoms, 36 k-points, bands at 69 k-points): 10 s on 16 vCPUs (Intel Xeon).", "Our DFT code, r²SCAN single point with band energies (12 atoms, 36 k-points, bands at 15 k-points): 9 s on 4 vCPUs (Intel Xeon).", "Our DFT code, r²SCAN single point with band energies (12 atoms, 3×3×3 k-mesh, bands at 9 k-points): 12 s on 4 vCPUs (Intel Xeon).", "Our DFT code, r²SCAN+SOC single point with band energies (12 atoms, 3×3×3 k-mesh, bands at 9 k-points, with a search for the band edges over many further k-points): 57 s on 4 vCPUs (Intel Xeon).", "Together these used 12 vCPU-minutes."]}}